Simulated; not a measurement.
{"formula": "UTe2Cl2", "space_group": "C2/m", "property": "altermagnetism and spin splitting", "method": {"name": "r²SCAN+rVV10", "program": "dft", "known_error": "Its classing of a given order agreed with a second analysis for all 137 antiferromagnets in our tests, so it is as sure as the calculated order and structure."}, "notes": ["In the calculated order, spins are opposed in all of the U–U pairs at 4.22 Å and in none at 4.37 Å. The real crystal's pattern can be another.", "The values leave out spin–orbit coupling.", "The remaining notes are on the crystal's structure and ground state.", "A partly filled 5f shell has several states in r²SCAN, and a calculation can end in one that is up to 0.1 eV per atom above the lowest, with another gap and another ranking of the magnetic orders.", "The moments on uranium are the spins alone, without the orbital moment, which opposes the spin and is usually as large or larger. The real moments on uranium, and their order, may be quite different, or they may vanish.", "r²SCAN puts the filled 5f levels of uranium too high and the empty ones too low, so the real gap may be much wider than r²SCAN's, as it was by 1.5 to 2 eV in our tests of three dioxides.", "r²SCAN+rVV10 can choose the wrong magnetic order, or give one to a crystal that really has none."], "caution": "The crystal's structure or ground state is in some doubt; see the notes after the results.", "structure": {"cell": {"a": 7.054, "b": 13.586, "c": 7.265, "beta": 113.97}, "sites": [["U", "4g", 0, 0.1552, 0], ["Te", "4i", 0.1369, 0, 0.3592], ["Te", "4i", 0.3686, 0, 0.1384], ["Cl", "8j", 0.2086, 0.2171, 0.7617]], "relaxed_in": "r²SCAN+rVV10", "starting_structure": "a calculated one from the Alexandria database"}, "values": {"is_altermagnet": false, "largest_spin_moment_within_a_sphere_μB": 2.13}, "ground_state": {"method": "r²SCAN+rVV10", "program": "dft", "energy_above_hull_meV_per_atom": 54, "magnetic_order": "antiferromagnetic"}, "notes_on_the_results": {"notes": ["It isn't an altermagnet, since a translation takes one spin's atoms to the other's, which makes the two spins' bands the same at every k-point. None of the orders that were searched is one.", "The remaining notes are on the crystal's structure and ground state.", "Against the structure on which the magnetic orders were first compared, the lowest one's relaxation strains the crystal by up to 3.7% and shifts atoms by up to 0.09 Å."]}}